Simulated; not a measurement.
{"formula": "ZrRuRhPt", "space_group": "Pmmm", "property": "plasma frequency and Fermi velocity", "method": {"name": "r²SCAN", "program": "The DFT code and BoltzTraP2 26.3.1", "known_error": "In our tests on 28 metals, its plasma frequencies missed the measured ones by 13% in the median and were mostly too high, most of all in the magnets Fe and FeSn, at 1.7 and 2.6 times the measured."}, "notes": ["BoltzTraP2 interpolated the bands from 510 irreducible k-points. The sums over the Fermi surface are at 300 K, without spin–orbit coupling. The plasma frequency is Drude's, unscreened. All electrons are taken to have one mean free path λ, which isn't calculated. Correlations that make electrons heavier are left out."], "structure": {"cell": {"a": 3.9, "b": 3.954, "c": 4.016}, "sites": [["Zr", "1a", 0, 0, 0], ["Ru", "1f", 0.5, 0.5, 0], ["Rh", "1d", 0.5, 0, 0.5], ["Pt", "1g", 0, 0.5, 0.5]], "relaxed_in": "r²SCAN", "starting_structure": "a calculated one from the Alexandria database"}, "values": {"plasma_frequency_eV": 5.85, "rms_fermi_velocity_1e5_m_per_s": 4.77, "resistivity_times_mean_free_path_1e-16_ohm_m2": 7.61, "lowest_plasma_frequency_eV": 5.54, "highest_plasma_frequency_eV": 6.22, "resistivity_times_mean_free_path_along_best_axis_1e-16_ohm_m2": 7.18, "resistivity_times_mean_free_path_along_worst_axis_1e-16_ohm_m2": 8.27}, "ground_state": {"method": "r²SCAN", "program": "dft", "energy_above_hull_meV_per_atom": 58, "magnetic_order": "none"}, "notes_on_the_results": {"notes": ["The plasma frequency is 6.22 eV along c, 5.77 along b and 5.54 along a, with a root mean square of 5.85. On their own k-mesh, these sums have 0.89 states per eV and atom at the Fermi level.", "The resistivity times λ is 7.18 × 10⁻¹⁶ Ω m² along c, 7.46 along b and 8.27 along a, with a harmonic mean of 7.61."]}, "run_times": {"this_property": ["r²SCAN single point with band energies, 3 runs (4 atoms, 686 k-points): from 17 s (bands at 205 k-points) to 21 s (bands at 510 k-points) on 4 vCPUs (Intel Xeon), summing to 56 s.", "BoltzTraP2, band interpolation and Boltzmann transport, 2 runs (4 atoms, 6 bands): 10 s (510 irreducible k-points) and 11 s (205 irreducible k-points) on 4 vCPUs (AMD EPYC).", "Together these used 5.1 vCPU-minutes."]}}